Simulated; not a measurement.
{"formula": "YOCl", "space_group": "R-3m", "property": "relaxed structure and formation energy", "method": {"name": "r²SCAN+rVV10", "program": "dft", "known_error": "On layered crystals in our tests, it missed measured formation enthalpies by 0.08 eV per atom and volumes by 1.9% on average. Its competing phases and elements may have used any of our builds. Put on one zero, their energies agreed within 0.13 meV per atom in nine of ten, but about one magnetic run in fifty ended in another state."}, "notes": ["A learned potential took the relaxation's first steps, and DFT finished it. No distortion of lower symmetry was looked for, except any that an order of spins or orbitals brings, so the crystal may be unstable against one.", "The hull is built from a list of measured and predicted phases of these elements, in the same method. Most of those were relaxed by a learned potential and then loosely by DFT, which in a few left the potential's cell as it was.", "In our tests the cohesive energies of 22 transition metals missed by 0.4 eV per atom on average, and a compound carries its elements' errors in proportion.", "The formation energy is relative to hcp Y (ferromagnetic in r²SCAN+rVV10, unlike the real metal; the moments lower that metal by about 40 meV per Y atom), O₂ molecules and Cl₂ molecules.", "The gap in r²SCAN+rVV10 is typically 20 to 30% too narrow, by our tests."], "structure": {"cell": {"a": 3.782, "c": 27.903}, "sites": [["Y", "6c", 0, 0, 0.2178], ["O", "6c", 0, 0, 0.1364], ["Cl", "6c", 0, 0, 0.387]], "relaxed_in": "r²SCAN+rVV10", "before_relaxation": {"source": "a calculated one from the Materials Project", "space_group": "R-3m", "cell": {"a": 3.795, "c": 28.567}, "sites": [["Y", "6c", 0, 0, 0.2166], ["O", "6c", 0, 0, 0.137], ["Cl", "6c", 0, 0, 0.3895]]}}, "values": {"formation_energy_eV_per_atom": -3.505, "energy_above_hull_meV_per_atom": 0, "cohesive_energy_eV_per_atom": 6.34, "band_gap_eV": 4.74, "gap_is_direct": false, "least_direct_gap_eV": 5.18, "density_g_per_cm3": 4.05, "volume_Å3_per_atom": 19.21, "magnetic_order": "none", "dimensions_of_bonding": 2, "is_polar": false, "nearest_neighbours_Å": {"Y–O": 2.26, "Y–Cl": 2.78}, "neighbours": {"Y": "4 O (3 at 2.26 and 1 at 2.27 Å) and 3 Cl at 2.78 Å", "O": "4 Y (3 at 2.26 and 1 at 2.27 Å)", "Cl": "3 Y at 2.78 Å"}, "shortest_distances_of_other_pairs_Å": {"Y–Y": 3.59}, "lowest_mixture_of_other_formulas": [{"formula": "Y3O4Cl", "space_group": "Cmcm", "share_of_atoms": 0.667, "formation_energy_eV_per_atom": -3.749, "structure_is_by_analogy": true}, {"formula": "YCl3", "space_group": "Cmcm", "share_of_atoms": 0.333, "formation_energy_eV_per_atom": -2.705, "structure_is_from": "our own calculations"}], "energy_above_that_mixture_meV_per_atom": -104}, "measured": ["Measured on YClO (P4/nmm): formation enthalpy -1020 kJ/mol, or -3.53 eV/atom (powder, 298 K, oxide melt drop solution calorimetry).", "Measured on YClO (P4/nmm): formation enthalpy -1020 kJ/mol (powder, 298 K, oxide melt drop solution calorimetry).", "Measured on YClO (P4/nmm): volume 16.75 Å³/atom (diffraction)."], "notes_on_the_results": {"notes": ["Through its 4 O and 3 Cl, Y shares edges with 9 Y.", "The strongest bonds, judged by their lengths, form layers, and the shortest contact between those is Cl–Cl at 3.71 Å.", "The YCl₃ in the mixture lies 29 meV per atom below a measured form, which is in space group C2/m (COD 1528118).", "Another structure of this formula, a measured one (COD 9009190) in space group P4/nmm, lies 5 meV per atom below the crystal, which counts as a tie, and its volume is about 13% smaller.", "The relaxed crystal is itself among the listed phases, one from the Materials Project, and the Materials Project or the COD lists a sample in its space group.", "No moments survive from a start with parallel spins.", "The band gap is indirect, from Γ to a point near k = (0.33, 0.33, 0.5). The least direct gap lies at a point near k = (0.33, 0.33, 0). Here k is in the reciprocal axes of the conventional cell."]}, "run_times": {"relaxation_and_ground_state": ["r²SCAN+rVV10 single point (6 atoms, 100 k-points, spin-polarised): 9 s on 4 vCPUs (AMD EPYC).", "r²SCAN+rVV10 relaxation (6 atoms, 100 k-points, 7 steps): 9 s on 4 vCPUs (AMD EPYC).", "r²SCAN+rVV10 relaxation (6 atoms, 432 k-points, 2 steps): 6 s on 16 vCPUs (AMD EPYC).", "r²SCAN+rVV10 single point with band energies, 2 runs (6 atoms, 100 k-points): 6 s (bands at 33 k-points) and 8 s (bands at 81 k-points) on 4 vCPUs (AMD EPYC).", "Together these used 3.7 vCPU-minutes."]}}